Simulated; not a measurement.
{"material": "amorphous Al₆₁Ti₂₄Hf₁₅ oxide", "family": "amorphous high-κ oxides", "design": {"base": "Al", "second": "Ti", "second_percent": 24, "third": "Hf", "third_percent": 15, "fourth": null, "fourth_percent": 0, "nitrogen": 0}, "nominal_atomic_percent": {"Al": 22.63, "Hf": 5.57, "O": 62.89, "Ti": 8.91}, "method": "One cell of this glass, which learned potentials quenched from the melt and DFT then relaxed. One cell's values scatter about the glass's. Springs kept the hot anions from pairing. So fast a quench leaves more disorder than a real glass has, and the composition may really crystallise or unmix. VASP then calculated the cells in r²SCAN+rVV10 at one k-point, without spin. A cell counts as relaxed if no force is over 0.15 eV/Å. A learned potential proposes how the ions follow a strain or a field, and directions in which it slides are pinned. That can leave one cell's modulus a fifth too high. The moduli are Voigt's averages, an upper bound. Neighbours are counted within 1.32 times the cation's usual distance to its three nearest anions, and their means are over the cations. The mean bond length averages each kind of bond's median. The formation energy is from the elements' crystals and molecules, whose runs had their own cutoff and k-meshes, with no correction. The electrons' responses are plain r²SCAN's. The spectrum is of independent electrons on a finer mesh, with the empty bands raised by HSE06's shift. Tauc's line is fitted where α is 30,000 to 200,000 per cm, and no gap is given where it ends well below the cells' lowest transitions. The index is at 633 nm, from ε∞ in a finite field, with that spectrum's dispersion.", "check_against_measurements": {"summary": "Against measurements on dense films and bulk glasses of oxides and oxynitrides, this method's mean error, and its root-mean-square error in a change, were: density 1% low and 5% (45 cases); Young's modulus 18% low and 21% (29 cases); index 1% high and 3% (34 cases); dielectric constant κ 3% low and 37% (76 cases); Tauc gap 13% low and 23% (31 cases, and 1 with no value). Over amorphous materials of all sorts, they were 1% high and 2% for 50 bond lengths, and 1% high and 13% for 53 coordination numbers. No formation energy or thermal conductivity was compared.", "properties": {"density": {"bar": "met", "least_change_taken_as_resolved": "12%"}, "Young's modulus": {"bar": "missed, with an error in a change of 21% (23% among films), against a bar of 11% and 64% for predicting no change", "least_change_taken_as_resolved": "26%"}, "refractive index": {"bar": "missed, with an error in a change of 4.1% among films, against a bar of 3.5% and 19% for predicting no change", "least_change_taken_as_resolved": "7%"}, "dielectric constant κ": {"bar": "missed, with an error in a change of 37% (45% among films), against a bar of 15% and 90% for predicting no change", "least_change_taken_as_resolved": "57%"}, "Tauc gap": {"bar": "missed, with an error in a change of 23%, against a bar of 9% and 39% for predicting no change", "least_change_taken_as_resolved": "26%"}, "mean bond length": {"bar": "missed, with an error in a change of 2.7% among films, against a bar of 2% and 22% for predicting no change", "least_change_taken_as_resolved": "4%"}, "mean coordination number": {"bar": "missed, with an error in a change of 13% (15% among films), against a bar of 10% and 69% for predicting no change", "least_change_taken_as_resolved": "17%"}}}, "atoms_in_the_cell": {"Al": 22, "Hf": 6, "O": 61, "Ti": 8}, "density_g_per_cm3": 4.473, "youngs_modulus_gpa": 120.626, "mean_coordination": 4.917, "mean_bond_length_angstrom": 1.891, "formation_energy_ev_per_atom": -3.314, "bulk_modulus_gpa": 103.773, "shear_modulus_gpa": 46.172, "failures": [], "structure_from_the_learned_potential": {"cubic_cell_side_angstrom": 10.405, "positions_angstrom": {"Al": [[3.49, 6.179, 5.385], [7.079, 6.103, 4.957], [3.78, 0.316, 2.351], [9.615, 4.674, 3.376], [9.881, 5.52, 6.247], [2.724, 9.118, 4.788], [0.741, 7.44, 4.868], [3.547, 7.608, 9.88], [1.952, 10.131, 10.17], [10.405, 2.022, 4.282], [3.136, 1.971, 8.974], [0.513, 0.28, 6.719], [7.816, 6.808, 9.336], [5.747, 2.996, 4.357], [5.928, 3.038, 9.039], [5.268, 6.004, 7.742], [4.034, 6.174, 2.228], [7.063, 3.933, 6.443], [6.653, 8.547, 6.863], [5.145, 3.004, 1.281], [8.001, 2.086, 2.726], [3.134, 1.33, 5.388]], "Hf": [[2.392, 5.041, 9.939], [8.126, 9.418, 4.357], [7.652, 1.029, 6.985], [0.541, 9.403, 2.338], [2.779, 3.643, 3.138], [0.601, 2.338, 1.148]], "O": [[8.959, 2.414, 1.293], [1.966, 3.896, 1.117], [6.639, 7.092, 8.084], [0.09, 10.023, 0.344], [10.009, 7.712, 1.794], [0.985, 6.104, 9.193], [3.381, 1.959, 7.067], [3.052, 6.568, 0.827], [4.98, 8.51, 10.211], [9.253, 7.845, 9.295], [1.983, 10.304, 5.849], [2.394, 3.601, 8.603], [6.623, 2.326, 5.722], [8.157, 5.33, 6.199], [3.169, 5.641, 3.704], [6.811, 10.135, 5.677], [8.901, 3.083, 3.973], [1.75, 1.507, 10.113], [4.421, 2.852, 9.952], [5.076, 7.514, 2.452], [3.692, 0.042, 4.13], [8.34, 0.472, 3.116], [10.005, 8.763, 4.397], [5.367, 10.236, 1.836], [2.48, 7.593, 5.657], [7.302, 7.759, 5.403], [0.867, 1.777, 7.574], [3.671, 2.051, 2.041], [5.874, 4.31, 7.79], [6.311, 2.588, 2.717], [8.379, 5.166, 9.261], [10.201, 3.431, 9.892], [6.161, 4.603, 4.896], [2.113, 8.507, 9.387], [0.563, 1.016, 2.859], [3.917, 6.18, 8.866], [4.041, 2.705, 4.511], [5.148, 9.233, 7.574], [0.116, 7.102, 6.693], [4.473, 4.481, 1.98], [9.019, 1.139, 8.735], [0.191, 4.104, 6.956], [3.691, 0.278, 9.368], [7.297, 9.724, 10.312], [7.529, 8.411, 2.698], [7.859, 9.526, 7.802], [0.679, 3.53, 3.064], [2.445, 9.882, 1.493], [9.231, 5.064, 1.608], [7.237, 6.96, 0.596], [8.144, 5.888, 3.546], [2.779, 4.831, 6.197], [6.181, 1.371, 8.453], [0.125, 5.749, 4.564], [5.033, 6.551, 6.089], [9.588, 0.904, 5.662], [8.208, 3.025, 7.484], [1.803, 8.334, 3.502], [1.648, 2.408, 5.03], [0.217, 9.534, 7.977], [6.702, 3.437, 0.2]], "Ti": [[9.895, 2.777, 8.218], [5.406, 10.054, 9.087], [2.012, 3.391, 6.779], [8.518, 4.076, 0.255], [0.494, 7.728, 8.443], [8.907, 9.829, 9.472], [6.067, 8.655, 1.432], [8.446, 6.926, 1.993]]}}, "structure_relaxed_by_dft": {"cubic_cell_side_angstrom": 10.393, "positions_angstrom": {"Al": [[3.491, 6.169, 5.387], [7.067, 6.1, 4.944], [3.783, 0.319, 2.344], [9.601, 4.665, 3.37], [9.865, 5.531, 6.24], [2.736, 9.104, 4.791], [0.756, 7.43, 4.851], [3.546, 7.594, 9.868], [1.956, 10.12, 10.154], [10.384, 2.009, 4.27], [3.137, 1.963, 8.956], [0.502, 0.27, 6.706], [7.827, 6.791, 9.324], [5.727, 2.991, 4.354], [5.917, 3.042, 9.035], [5.272, 6.002, 7.738], [4.017, 6.18, 2.233], [7.052, 3.931, 6.425], [6.65, 8.544, 6.853], [5.124, 3.008, 1.28], [7.974, 2.088, 2.722], [3.131, 1.326, 5.383]], "Hf": [[2.39, 5.028, 9.939], [8.126, 9.419, 4.369], [7.634, 1.037, 6.984], [0.549, 9.372, 2.333], [2.764, 3.641, 3.147], [0.603, 2.314, 1.143]], "O": [[8.941, 2.412, 1.295], [1.961, 3.876, 1.111], [6.642, 7.09, 8.082], [0.093, 10.018, 0.35], [10.028, 7.673, 1.779], [0.986, 6.1, 9.167], [3.364, 1.942, 7.07], [3.04, 6.567, 0.83], [4.984, 8.485, 10.207], [9.256, 7.833, 9.291], [1.973, 10.291, 5.838], [2.363, 3.591, 8.59], [6.608, 2.32, 5.714], [8.145, 5.328, 6.186], [3.16, 5.637, 3.708], [6.788, 10.122, 5.684], [8.882, 3.073, 3.972], [1.738, 1.501, 10.066], [4.399, 2.871, 9.936], [5.082, 7.508, 2.458], [3.695, 0.042, 4.123], [8.303, 0.474, 3.108], [10.009, 8.746, 4.366], [5.369, 10.239, 1.81], [2.482, 7.583, 5.666], [7.309, 7.753, 5.397], [0.831, 1.787, 7.528], [3.65, 2.053, 2.039], [5.876, 4.308, 7.784], [6.286, 2.592, 2.713], [8.385, 5.146, 9.238], [10.195, 3.423, 9.898], [6.152, 4.595, 4.884], [2.12, 8.502, 9.369], [0.549, 0.999, 2.857], [3.919, 6.16, 8.86], [4.025, 2.702, 4.516], [5.148, 9.226, 7.584], [0.115, 7.113, 6.675], [4.452, 4.486, 1.972], [9.002, 1.154, 8.738], [0.192, 4.124, 6.958], [3.704, 0.279, 9.391], [7.288, 9.707, 10.292], [7.542, 8.409, 2.69], [7.869, 9.517, 7.786], [0.667, 3.513, 3.052], [2.447, 9.873, 1.49], [9.232, 5.056, 1.605], [7.233, 6.946, 0.59], [8.129, 5.877, 3.534], [2.778, 4.82, 6.186], [6.178, 1.376, 8.46], [0.122, 5.742, 4.556], [5.039, 6.545, 6.084], [9.553, 0.865, 5.642], [8.203, 3.022, 7.454], [1.83, 8.316, 3.497], [1.638, 2.401, 5.018], [0.206, 9.539, 7.985], [6.686, 3.437, 0.208]], "Ti": [[9.878, 2.795, 8.212], [5.419, 10.036, 9.099], [1.994, 3.388, 6.774], [8.51, 4.068, 0.263], [0.507, 7.719, 8.432], [8.906, 9.822, 9.446], [6.073, 8.647, 1.432], [8.446, 6.922, 1.989]]}}, "run_times": ["melt and quench on the learned potential PET-MAD-S 1.6 (with VASP's single points, to correct its pressure), 6 runs (97 to 102 atoms): 4,084 to 8,357 s each on 4 vCPUs (AMD EPYC).", "r²SCAN+rVV10 relaxation in VASP, 6 runs (97 to 102 atoms): 232 to 506 s each on 16 vCPUs (AMD EPYC, Intel Xeon).", "r²SCAN response to a field in VASP, 4 runs (97 to 102 atoms): 499 to 1,028 s each on 16 vCPUs (AMD EPYC, Intel Xeon).", "r²SCAN+rVV10 force constants in VASP, 4 runs (97 to 102 atoms): 454 to 637 s each on 16 vCPUs (AMD EPYC, Intel Xeon).", "r²SCAN+rVV10 elastic constants in VASP, 6 runs (97 to 102 atoms): 626 to 4,300 s each on 16 vCPUs (AMD EPYC, Intel Xeon).", "HSE06 levels in VASP, 4 runs (97 to 102 atoms): 90 to 231 s each on 16 vCPUs (AMD EPYC, Intel Xeon).", "r²SCAN optical spectrum in VASP, 4 runs (97 to 102 atoms): 289 to 439 s each on 16 vCPUs (AMD EPYC, Intel Xeon)."]}